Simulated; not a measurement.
{"material": "amorphous Zr₀.₈Si₀.₂O₁.₇₁N₀.₁₉ on GaN", "family": "amorphous insulators on GaN and silicon carbide", "design": {"channel": "GaN", "host": "Zr", "guest": "Si", "share": 0.2, "nitrogen": 0.1}, "what": "one periodic stack of amorphous Zr₀.₈Si₀.₂O₁.₇₁N₀.₁₉ and GaN(0001), with two interfaces", "formula": "Ga120Zr30H18N128O73Si8", "method": "Quenched from the melt with the learned potential PET-MAD, and partly relaxed in r²SCAN with the channel's inner planes held. The barriers use this stack's line-up, HSE06 edges for the channel, and dielectric-dependent PBE0 edges for the vibrating glass. The channel is two mirrored halves, whose backs are capped with hydrogen and face each other across a gap.", "check_against_measurements": {"summary": "Barriers for holes were compared with 18 photoemission values from three groups, mostly of simple oxides on GaN. A change of insulator within one group's values was 0.63 eV off, against 1.03 eV for predicting no change, but among the metal oxides alone it was hardly better than predicting no change. Barriers for electrons failed the same check (1.6 eV off, no better than no change), and oxynitrides, the interface's own dipole and the other properties are unchecked.", "properties": {"barrier for holes": {"bar": "missed, with an error in a change of 0.63 eV, where 0.5 was allowed and predicting no change gives 1.03", "least_change_taken_as_resolved": "0.65 eV"}}, "failed": {"barrier for electrons": "an error in a change of 1.63 eV, against a bar of 0.50 and 1.60 for predicting no change"}}, "caveats": ["The hybrid's gaps of these glasses can miss those of real films by about 2 eV either way. Silica's is 9.9 eV against a measured 8.9 (Afanas'ev and Stesmans, 2000), and MgO's barriers on GaN are 2.3 eV for holes and 0.1 for electrons, against a measured 1.2 and 2.8 (Supardan and colleagues, 2019)."], "caution": "Some of these results are doubtful; see the notes after them.", "against_photoemission": "This very pair wasn't compared. In the check's ZrO₂ on GaN, the insulator's conduction edge over the channel's valence edge is 0.32 eV below one group's measured value, and the barrier for holes is 0.75 eV above one group's measured value. Nitrogen moves the valence edge, and this design may miss by another amount.", "quench_ps": 13.8, "barriers_ev": {"electrons": 1.374, "holes": 0.655}, "r2scan_gap_at_one_k_point_ev": 2.032, "largest_force_left_ev_angstrom": 0.097, "structure_from_learned_potential": {"lattice_angstrom": [[9.567, 5.524, 0.0], [-9.567, 5.524, 0.0], [0.0, 0.0, 46.134]], "sites_fractional": [["Ga", 0.0027, 0.5015, 0.6078], ["Ga", 0.1642, 0.8347, 0.6101], ["Ga", 0.9976, 0.9998, 0.6088], ["Ga", 0.1639, 0.3323, 0.6047], ["Ga", 0.3327, 0.6668, 0.6078], ["Ga", 0.3273, 0.1641, 0.6095], ["Ga", 0.498, 0.5033, 0.6082], ["Ga", 0.6657, 0.8319, 0.6086], ["Ga", 0.4956, 0.9981, 0.6077], ["Ga", 0.6665, 0.3336, 0.6011], ["Ga", 0.8279, 0.6657, 0.6094], ["Ga", 0.8339, 0.1635, 0.6084], ["N", 0.1652, 0.669, 0.594], ["N", 0.3301, 0.001, 0.5945], ["N", 0.164, 0.1643, 0.5935], ["N", 0.3321, 0.5002, 0.5933], ["N", 0.5006, 0.8342, 0.5944], ["N", 0.4971, 0.3322, 0.5953], ["N", 0.6631, 0.6655, 0.5937], ["N", 0.8317, 0.9988, 0.5939], ["N", 0.6674, 0.1661, 0.5946], ["N", 0.8347, 0.5007, 0.5944], ["N", 0.9956, 0.831, 0.5952], ["N", 0.9954, 0.3325, 0.5935], ["Ga", 0.1669, 0.6678, 0.5521], ["Ga", 0.3322, 0.9997, 0.5523], ["Ga", 0.1659, 0.1653, 0.5516], ["Ga", 0.3336, 0.5008, 0.5514], ["Ga", 0.5005, 0.8331, 0.5521], ["Ga", 0.4974, 0.333, 0.5516], ["Ga", 0.6665, 0.667, 0.552], ["Ga", 0.8334, 0.9994, 0.552], ["Ga", 0.667, 0.1648, 0.5513], ["Ga", 0.8356, 0.5023, 0.5513], ["Ga", 0.9998, 0.8332, 0.5527], ["Ga", 0.9989, 0.3332, 0.5515], ["N", 0.0, 0.5, 0.538], ["N", 0.1667, 0.8333, 0.538], ["N", 0.0, 0.0, 0.538], ["N", 0.1667, 0.3333, 0.538], ["N", 0.3333, 0.6667, 0.538], ["N", 0.3333, 0.1667, 0.538], ["N", 0.5, 0.5, 0.538], ["N", 0.6667, 0.8333, 0.538], ["N", 0.5, 0.0, 0.538], ["N", 0.6667, 0.3333, 0.538], ["N", 0.8333, 0.6667, 0.538], ["N", 0.8333, 0.1667, 0.538], ["Ga", 0.0, 0.5, 0.4956], ["Ga", 0.1667, 0.8333, 0.4956], ["Ga", 0.0, 0.0, 0.4956], ["Ga", 0.1667, 0.3333, 0.4956], ["Ga", 0.3333, 0.6667, 0.4956], ["Ga", 0.3333, 0.1667, 0.4956], ["Ga", 0.5, 0.5, 0.4956], ["Ga", 0.6667, 0.8333, 0.4956], ["Ga", 0.5, 0.0, 0.4956], ["Ga", 0.6667, 0.3333, 0.4956], ["Ga", 0.8333, 0.6667, 0.4956], ["Ga", 0.8333, 0.1667, 0.4956], ["N", 0.1667, 0.6667, 0.4817], ["N", 0.3333, 1.0, 0.4817], ["N", 0.1667, 0.1667, 0.4817], ["N", 0.3333, 0.5, 0.4817], ["N", 0.5, 0.8333, 0.4817], ["N", 0.5, 0.3333, 0.4817], ["N", 0.6667, 0.6667, 0.4817], ["N", 0.8333, 1.0, 0.4817], ["N", 0.6667, 0.1667, 0.4817], ["N", 0.8333, 0.5, 0.4817], ["N", 0.0, 0.8333, 0.4817], ["N", 1.0, 0.3333, 0.4817], ["Ga", 0.1667, 0.6667, 0.4393], ["Ga", 0.3333, 1.0, 0.4393], ["Ga", 0.1667, 0.1667, 0.4393], ["Ga", 0.3333, 0.5, 0.4393], ["Ga", 0.5, 0.8333, 0.4393], ["Ga", 0.5, 0.3333, 0.4393], ["Ga", 0.6667, 0.6667, 0.4393], ["Ga", 0.8333, 1.0, 0.4393], ["Ga", 0.6667, 0.1667, 0.4393], ["Ga", 0.8333, 0.5, 0.4393], ["Ga", 0.0, 0.8333, 0.4393], ["Ga", 1.0, 0.3333, 0.4393], ["N", 0.0, 0.5, 0.4254], ["N", 0.1667, 0.8333, 0.4254], ["N", 0.0, 0.0, 0.4254], ["N", 0.1667, 0.3333, 0.4254], ["N", 0.3333, 0.6667, 0.4254], ["N", 0.3333, 0.1667, 0.4254], ["N", 0.5, 0.5, 0.4254], ["N", 0.6667, 0.8333, 0.4254], ["N", 0.5, 0.0, 0.4254], ["N", 0.6667, 0.3333, 0.4254], ["N", 0.8333, 0.6667, 0.4254], ["N", 0.8333, 0.1667, 0.4254], ["Ga", 0.0, 0.5, 0.383], ["Ga", 0.1667, 0.8333, 0.383], ["Ga", 0.0, 0.0, 0.383], ["Ga", 0.1667, 0.3333, 0.383], ["Ga", 0.3333, 0.6667, 0.383], ["Ga", 0.3333, 0.1667, 0.383], ["Ga", 0.5, 0.5, 0.383], ["Ga", 0.6667, 0.8333, 0.383], ["Ga", 0.5, 0.0, 0.383], ["Ga", 0.6667, 0.3333, 0.383], ["Ga", 0.8333, 0.6667, 0.383], ["Ga", 0.8333, 0.1667, 0.383], ["N", 0.1667, 0.6667, 0.3691], ["N", 0.3333, 1.0, 0.3691], ["N", 0.1667, 0.1667, 0.3691], ["N", 0.3333, 0.5, 0.3691], ["N", 0.5, 0.8333, 0.3691], ["N", 0.5, 0.3333, 0.3691], ["N", 0.6667, 0.6667, 0.3691], ["N", 0.8333, 1.0, 0.3691], ["N", 0.6667, 0.1667, 0.3691], ["N", 0.8333, 0.5, 0.3691], ["N", 0.0, 0.8333, 0.3691], ["N", 1.0, 0.3333, 0.3691], ["H", 0.3333, 1.0, 0.347], ["H", 0.1667, 0.1667, 0.347], ["H", 0.3333, 0.5, 0.347], ["H", 0.5, 0.8333, 0.347], ["H", 0.6667, 0.6667, 0.347], ["H", 0.6667, 0.1667, 0.347], ["H", 0.8333, 0.5, 0.347], ["H", 0.0, 0.8333, 0.347], ["H", 1.0, 0.3333, 0.347], ["Ga", 0.9999, 0.5016, 0.0002], ["Ga", 0.1613, 0.8326, 0.9993], ["Ga", 0.9937, 0.9999, 0.9994], ["Ga", 0.1631, 0.3313, 0.9986], ["Ga", 0.3297, 0.6719, 0.9978], ["Ga", 0.3278, 0.167, 0.9981], ["Ga", 0.4941, 0.4991, 0.0027], ["Ga", 0.6621, 0.8359, 0.9999], ["Ga", 0.505, 0.0086, 0.9975], ["Ga", 0.6625, 0.3344, 0.0012], ["Ga", 0.8255, 0.6635, 0.0017], ["Ga", 0.8324, 0.1659, 0.0027], ["N", 0.1647, 0.6687, 0.0138], ["N", 0.3319, 0.0007, 0.0115], ["N", 0.1617, 0.1658, 0.0138], ["N", 0.3276, 0.5018, 0.0128], ["N", 0.4954, 0.838, 0.0132], ["N", 0.4931, 0.3316, 0.0146], ["N", 0.6619, 0.6676, 0.0146], ["N", 0.829, 0.9972, 0.0151], ["N", 0.667, 0.1709, 0.0147], ["N", 0.8324, 0.5008, 0.0139], ["N", 0.9941, 0.8317, 0.0135], ["N", 0.0002, 0.3357, 0.0141], ["Ga", 0.167, 0.6672, 0.056], ["Ga", 0.3338, 0.0003, 0.055], ["Ga", 0.1663, 0.1668, 0.0558], ["Ga", 0.3316, 0.5003, 0.0558], ["Ga", 0.4992, 0.8343, 0.0555], ["Ga", 0.4985, 0.3323, 0.0566], ["Ga", 0.6664, 0.6675, 0.0568], ["Ga", 0.8331, 0.9991, 0.0567], ["Ga", 0.6662, 0.1665, 0.0566], ["Ga", 0.8337, 0.4999, 0.0565], ["Ga", 0.9997, 0.8336, 0.0561], ["Ga", 0.0008, 0.3339, 0.0563], ["N", 0.0, 0.5, 0.0702], ["N", 0.1667, 0.8333, 0.0702], ["N", 0.0, 0.0, 0.0702], ["N", 0.1667, 0.3333, 0.0702], ["N", 0.3333, 0.6667, 0.0702], ["N", 0.3333, 0.1667, 0.0702], ["N", 0.5, 0.5, 0.0702], ["N", 0.6667, 0.8333, 0.0702], ["N", 0.5, 0.0, 0.0702], ["N", 0.6667, 0.3333, 0.0702], ["N", 0.8333, 0.6667, 0.0702], ["N", 0.8333, 0.1667, 0.0702], ["Ga", 0.0, 0.5, 0.1126], ["Ga", 0.1667, 0.8333, 0.1126], ["Ga", 0.0, 0.0, 0.1126], ["Ga", 0.1667, 0.3333, 0.1126], ["Ga", 0.3333, 0.6667, 0.1126], ["Ga", 0.3333, 0.1667, 0.1126], ["Ga", 0.5, 0.5, 0.1126], ["Ga", 0.6667, 0.8333, 0.1126], ["Ga", 0.5, 0.0, 0.1126], ["Ga", 0.6667, 0.3333, 0.1126], ["Ga", 0.8333, 0.6667, 0.1126], ["Ga", 0.8333, 0.1667, 0.1126], ["N", 0.1667, 0.6667, 0.1265], ["N", 0.3333, 1.0, 0.1265], ["N", 0.1667, 0.1667, 0.1265], ["N", 0.3333, 0.5, 0.1265], ["N", 0.5, 0.8333, 0.1265], ["N", 0.5, 0.3333, 0.1265], ["N", 0.6667, 0.6667, 0.1265], ["N", 0.8333, 1.0, 0.1265], ["N", 0.6667, 0.1667, 0.1265], ["N", 0.8333, 0.5, 0.1265], ["N", 0.0, 0.8333, 0.1265], ["N", 1.0, 0.3333, 0.1265], ["Ga", 0.1667, 0.6667, 0.1689], ["Ga", 0.3333, 1.0, 0.1689], ["Ga", 0.1667, 0.1667, 0.1689], ["Ga", 0.3333, 0.5, 0.1689], ["Ga", 0.5, 0.8333, 0.1689], ["Ga", 0.5, 0.3333, 0.1689], ["Ga", 0.6667, 0.6667, 0.1689], ["Ga", 0.8333, 1.0, 0.1689], ["Ga", 0.6667, 0.1667, 0.1689], ["Ga", 0.8333, 0.5, 0.1689], ["Ga", 0.0, 0.8333, 0.1689], ["Ga", 1.0, 0.3333, 0.1689], ["N", 0.0, 0.5, 0.1828], ["N", 0.1667, 0.8333, 0.1828], ["N", 0.0, 0.0, 0.1828], ["N", 0.1667, 0.3333, 0.1828], ["N", 0.3333, 0.6667, 0.1828], ["N", 0.3333, 0.1667, 0.1828], ["N", 0.5, 0.5, 0.1828], ["N", 0.6667, 0.8333, 0.1828], ["N", 0.5, 0.0, 0.1828], ["N", 0.6667, 0.3333, 0.1828], ["N", 0.8333, 0.6667, 0.1828], ["N", 0.8333, 0.1667, 0.1828], ["Ga", 0.0, 0.5, 0.2252], ["Ga", 0.1667, 0.8333, 0.2252], ["Ga", 0.0, 0.0, 0.2252], ["Ga", 0.1667, 0.3333, 0.2252], ["Ga", 0.3333, 0.6667, 0.2252], ["Ga", 0.3333, 0.1667, 0.2252], ["Ga", 0.5, 0.5, 0.2252], ["Ga", 0.6667, 0.8333, 0.2252], ["Ga", 0.5, 0.0, 0.2252], ["Ga", 0.6667, 0.3333, 0.2252], ["Ga", 0.8333, 0.6667, 0.2252], ["Ga", 0.8333, 0.1667, 0.2252], ["N", 0.1667, 0.6667, 0.2391], ["N", 0.3333, 1.0, 0.2391], ["N", 0.1667, 0.1667, 0.2391], ["N", 0.3333, 0.5, 0.2391], ["N", 0.5, 0.8333, 0.2391], ["N", 0.5, 0.3333, 0.2391], ["N", 0.6667, 0.6667, 0.2391], ["N", 0.8333, 1.0, 0.2391], ["N", 0.6667, 0.1667, 0.2391], ["N", 0.8333, 0.5, 0.2391], ["N", 0.0, 0.8333, 0.2391], ["N", 1.0, 0.3333, 0.2391], ["H", 0.3333, 1.0, 0.2612], ["H", 0.1667, 0.1667, 0.2612], ["H", 0.3333, 0.5, 0.2612], ["H", 0.5, 0.8333, 0.2612], ["H", 0.6667, 0.6667, 0.2612], ["H", 0.6667, 0.1667, 0.2612], ["H", 0.8333, 0.5, 0.2612], ["H", 0.0, 0.8333, 0.2612], ["H", 1.0, 0.3333, 0.2612], ["O", 0.879, 0.3768, 0.7001], ["O", 0.139, 0.3091, 0.7818], ["O", 0.4106, 0.2973, 0.8735], ["Zr", 0.307, 0.3453, 0.6726], ["O", 0.3174, 0.2848, 0.749], ["N", 0.8071, 0.6373, 0.805], ["Zr", 0.6502, 0.5752, 0.6787], ["Zr", 0.7837, 0.0007, 0.9333], ["O", 0.6953, 0.8084, 0.8014], ["Zr", 0.1823, 0.6841, 0.6693], ["O", 0.2056, 0.1814, 0.7006], ["N", 0.9828, 0.9848, 0.9582], ["Zr", 0.9918, 0.3282, 0.9355], ["Zr", 0.2251, 0.8104, 0.7363], ["N", 0.3276, 0.6764, 0.9561], ["O", 0.666, 0.8938, 0.8508], ["O", 0.6931, 0.8347, 0.6479], ["Zr", 0.9542, 0.8056, 0.936], ["Zr", 0.6122, 0.7002, 0.7489], ["Zr", 0.7093, 0.7619, 0.8737], ["N", 0.1655, 0.8414, 0.6511], ["O", 0.8365, 0.0889, 0.8122], ["O", 0.8775, 0.4943, 0.7512], ["Si", 0.9664, 0.9031, 0.7376], ["O", 0.3911, 0.5457, 0.8009], ["Zr", 0.3949, 0.1653, 0.8418], ["O", 0.0888, 0.2757, 0.8461], ["N", 0.6481, 0.8376, 0.9592], ["O", 0.8551, 0.158, 0.6487], ["O", 0.5565, 0.0674, 0.959], ["O", 0.949, 0.2935, 0.7493], ["Zr", 0.0707, 0.4377, 0.8594], ["O", 0.5654, 0.5151, 0.7646], ["Si", 0.6967, 0.943, 0.8169], ["O", 0.5177, 0.0702, 0.8567], ["O", 0.0006, 0.6831, 0.9107], ["O", 0.1301, 0.5106, 0.8166], ["O", 0.5002, 0.0185, 0.6464], ["O", 0.6715, 0.9923, 0.6976], ["O", 0.0197, 0.4983, 0.6485], ["O", 0.332, 0.7797, 0.7021], ["O", 0.6033, 0.5634, 0.8612], ["O", 0.853, 0.159, 0.9633], ["O", 0.018, 0.499, 0.9597], ["Zr", 0.1413, 0.1324, 0.9346], ["Zr", 0.4937, 0.6758, 0.9393], ["Si", 0.8392, 0.7968, 0.7942], ["O", 0.173, 0.6345, 0.7669], ["O", 0.1814, 0.4028, 0.6985], ["O", 0.5395, 0.1957, 0.9103], ["Zr", 0.3177, 0.6688, 0.8024], ["O", 0.6565, 0.0098, 0.8998], ["Si", 0.6194, 0.2107, 0.9406], ["O", 0.2359, 0.9785, 0.8505], ["O", 0.0989, 0.9583, 0.9076], ["O", 0.2988, 0.1656, 0.959], ["O", 0.8867, 0.7516, 0.8625], ["O", 0.9347, 0.1642, 0.7022], ["O", 0.6111, 0.4914, 0.9133], ["O", 0.2985, 0.1708, 0.6493], ["Zr", 0.1024, 0.8213, 0.8752], ["Zr", 0.1141, 0.2517, 0.7354], ["O", 0.8741, 0.3251, 0.8633], ["O", 0.5802, 0.2771, 0.7534], ["Zr", 0.8394, 0.5585, 0.8415], ["O", 0.4788, 0.4935, 0.6481], ["O", 0.2766, 0.807, 0.8968], ["O", 0.3751, 0.9329, 0.7664], ["O", 0.7815, 0.6189, 0.6468], ["Si", 0.5208, 0.9355, 0.7704], ["O", 0.0212, 0.06, 0.75], ["Zr", 0.005, 0.3299, 0.6716], ["O", 0.1464, 0.3128, 0.9577], ["Zr", 0.6878, 0.1997, 0.8825], ["O", 0.5935, 0.1773, 0.7036], ["N", 0.3127, 0.0064, 0.7069], ["O", 0.0792, 0.855, 0.7446], ["O", 0.2567, 0.1901, 0.8151], ["N", 0.8209, 0.7988, 0.7566], ["O", 0.5543, 0.9386, 0.8051], ["Si", 0.5657, 0.4249, 0.8805], ["O", 0.4789, 0.7736, 0.7616], ["O", 0.7792, 0.5512, 0.7054], ["O", 0.9694, 0.9351, 0.8082], ["O", 0.4875, 0.3817, 0.6958], ["O", 0.3596, 0.744, 0.8426], ["Zr", 0.6957, 0.4386, 0.7796], ["O", 0.5139, 0.5131, 0.961], ["Zr", 0.7645, 0.1767, 0.7221], ["Zr", 0.4356, 0.2164, 0.7226], ["O", 0.9796, 0.1611, 0.9135], ["O", 0.6772, 0.3842, 0.8665], ["O", 0.5144, 0.7258, 0.8963], ["O", 0.8005, 0.833, 0.9116], ["O", 0.8415, 0.4165, 0.8059], ["Zr", 0.4805, 0.9803, 0.6868], ["O", 0.1553, 0.3301, 0.6445], ["O", 0.0584, 0.6401, 0.7088], ["O", 0.6247, 0.7023, 0.7065], ["O", 0.0374, 0.6279, 0.8535], ["N", 0.6413, 0.3477, 0.9608], ["Zr", 0.1598, 0.9983, 0.6761], ["O", 0.1183, 0.7961, 0.9597], ["O", 0.6571, 0.0514, 0.7548], ["O", 0.7789, 0.2654, 0.9244], ["O", 0.9981, 0.0024, 0.6491], ["O", 0.7863, 0.6312, 0.9589], ["O", 0.9518, 0.9089, 0.7017], ["Si", 0.6404, 0.488, 0.9482], ["Zr", 0.1622, 0.6682, 0.9326], ["Zr", 0.8268, 0.9723, 0.6748], ["O", 0.1116, 0.4853, 0.9043], ["Zr", 0.4604, 0.8675, 0.8754], ["O", 0.5247, 0.3277, 0.8093], ["Zr", 0.0477, 0.1499, 0.8121], ["Zr", 0.004, 0.4448, 0.7796], ["O", 0.3234, 0.6688, 0.6468], ["Zr", 0.3725, 0.3639, 0.789], ["Si", 0.8974, 0.5196, 0.7159]]}, "structure_after_r2scan": {"lattice_angstrom": [[9.567, 5.524, 0.0], [-9.567, 5.524, 0.0], [0.0, 0.0, 46.134]], "sites_fractional": [["Ga", 0.0052, 0.4997, 0.6083], ["Ga", 0.1674, 0.8344, 0.6112], ["Ga", 0.9989, 0.9979, 0.6109], ["Ga", 0.1667, 0.3311, 0.6051], ["Ga", 0.3356, 0.6665, 0.6079], ["Ga", 0.3298, 0.1632, 0.61], ["Ga", 0.5005, 0.5026, 0.6078], ["Ga", 0.6698, 0.833, 0.6086], ["Ga", 0.4982, 0.998, 0.6087], ["Ga", 0.6686, 0.3328, 0.6014], ["Ga", 0.8319, 0.663, 0.6083], ["Ga", 0.8359, 0.1626, 0.6089], ["N", 0.1675, 0.6686, 0.5945], ["N", 0.3327, 0.0005, 0.595], ["N", 0.1652, 0.1618, 0.5943], ["N", 0.3343, 0.4995, 0.5934], ["N", 0.5034, 0.8344, 0.5946], ["N", 0.4989, 0.3313, 0.5953], ["N", 0.6669, 0.665, 0.5938], ["N", 0.8363, 0.9992, 0.5942], ["N", 0.6692, 0.165, 0.5947], ["N", 0.8378, 0.4983, 0.5938], ["N", 0.9991, 0.8315, 0.5958], ["N", 0.9987, 0.3316, 0.5938], ["Ga", 0.167, 0.6679, 0.5524], ["Ga", 0.3325, 0.9996, 0.5527], ["Ga", 0.1657, 0.1647, 0.5522], ["Ga", 0.3336, 0.5007, 0.5515], ["Ga", 0.5008, 0.8333, 0.5523], ["Ga", 0.4976, 0.3327, 0.5517], ["Ga", 0.6669, 0.6671, 0.552], ["Ga", 0.8345, 0.9997, 0.5523], ["Ga", 0.6672, 0.1644, 0.5516], ["Ga", 0.836, 0.5018, 0.5512], ["Ga", 0.0006, 0.834, 0.5531], ["Ga", 0.9993, 0.3332, 0.5518], ["N", 0.0, 0.5, 0.538], ["N", 0.1667, 0.8333, 0.538], ["N", 0.0, 0.0, 0.538], ["N", 0.1667, 0.3333, 0.538], ["N", 0.3333, 0.6667, 0.538], ["N", 0.3333, 0.1667, 0.538], ["N", 0.5, 0.5, 0.538], ["N", 0.6667, 0.8333, 0.538], ["N", 0.5, 0.0, 0.538], ["N", 0.6667, 0.3333, 0.538], ["N", 0.8333, 0.6667, 0.538], ["N", 0.8333, 0.1667, 0.538], ["Ga", 0.0, 0.5, 0.4956], ["Ga", 0.1667, 0.8333, 0.4956], ["Ga", 0.0, 0.0, 0.4956], ["Ga", 0.1667, 0.3333, 0.4956], ["Ga", 0.3333, 0.6667, 0.4956], ["Ga", 0.3333, 0.1667, 0.4956], ["Ga", 0.5, 0.5, 0.4956], ["Ga", 0.6667, 0.8333, 0.4956], ["Ga", 0.5, 0.0, 0.4956], ["Ga", 0.6667, 0.3333, 0.4956], ["Ga", 0.8333, 0.6667, 0.4956], ["Ga", 0.8333, 0.1667, 0.4956], ["N", 0.1667, 0.6667, 0.4817], ["N", 0.3333, 1.0, 0.4817], ["N", 0.1667, 0.1667, 0.4817], ["N", 0.3333, 0.5, 0.4817], ["N", 0.5, 0.8333, 0.4817], ["N", 0.5, 0.3333, 0.4817], ["N", 0.6667, 0.6667, 0.4817], ["N", 0.8333, 1.0, 0.4817], ["N", 0.6667, 0.1667, 0.4817], ["N", 0.8333, 0.5, 0.4817], ["N", 0.0, 0.8333, 0.4817], ["N", 1.0, 0.3333, 0.4817], ["Ga", 0.1667, 0.6667, 0.4393], ["Ga", 0.3333, 1.0, 0.4393], ["Ga", 0.1667, 0.1667, 0.4393], ["Ga", 0.3333, 0.5, 0.4393], ["Ga", 0.5, 0.8333, 0.4393], ["Ga", 0.5, 0.3333, 0.4393], ["Ga", 0.6667, 0.6667, 0.4393], ["Ga", 0.8333, 1.0, 0.4393], ["Ga", 0.6667, 0.1667, 0.4393], ["Ga", 0.8333, 0.5, 0.4393], ["Ga", 0.0, 0.8333, 0.4393], ["Ga", 1.0, 0.3333, 0.4393], ["N", 0.0, 0.5, 0.4254], ["N", 0.1667, 0.8333, 0.4254], ["N", 0.0, 0.0, 0.4254], ["N", 0.1667, 0.3333, 0.4254], ["N", 0.3333, 0.6667, 0.4254], ["N", 0.3333, 0.1667, 0.4254], ["N", 0.5, 0.5, 0.4254], ["N", 0.6667, 0.8333, 0.4254], ["N", 0.5, 0.0, 0.4254], ["N", 0.6667, 0.3333, 0.4254], ["N", 0.8333, 0.6667, 0.4254], ["N", 0.8333, 0.1667, 0.4254], ["Ga", 0.0, 0.5, 0.383], ["Ga", 0.1667, 0.8333, 0.383], ["Ga", 0.0, 0.0, 0.383], ["Ga", 0.1667, 0.3333, 0.383], ["Ga", 0.3333, 0.6667, 0.383], ["Ga", 0.3333, 0.1667, 0.383], ["Ga", 0.5, 0.5, 0.383], ["Ga", 0.6667, 0.8333, 0.383], ["Ga", 0.5, 0.0, 0.383], ["Ga", 0.6667, 0.3333, 0.383], ["Ga", 0.8333, 0.6667, 0.383], ["Ga", 0.8333, 0.1667, 0.383], ["N", 0.1667, 0.6667, 0.3691], ["N", 0.3333, 1.0, 0.3691], ["N", 0.1667, 0.1667, 0.3691], ["N", 0.3333, 0.5, 0.3691], ["N", 0.5, 0.8333, 0.3691], ["N", 0.5, 0.3333, 0.3691], ["N", 0.6667, 0.6667, 0.3691], ["N", 0.8333, 1.0, 0.3691], ["N", 0.6667, 0.1667, 0.3691], ["N", 0.8333, 0.5, 0.3691], ["N", 0.0, 0.8333, 0.3691], ["N", 1.0, 0.3333, 0.3691], ["H", 0.3333, 1.0, 0.347], ["H", 0.1667, 0.1667, 0.347], ["H", 0.3333, 0.5, 0.347], ["H", 0.5, 0.8333, 0.347], ["H", 0.6667, 0.6667, 0.347], ["H", 0.6667, 0.1667, 0.347], ["H", 0.8333, 0.5, 0.347], ["H", 0.0, 0.8333, 0.347], ["H", 1.0, 0.3333, 0.347], ["Ga", 0.0032, 0.5026, 0.0001], ["Ga", 0.1638, 0.8327, 0.9991], ["Ga", 0.9962, 0.9995, 0.9988], ["Ga", 0.1656, 0.3313, 0.9989], ["Ga", 0.3336, 0.6726, 0.9978], ["Ga", 0.3301, 0.1676, 0.9983], ["Ga", 0.4966, 0.5, 0.0029], ["Ga", 0.6649, 0.8366, 0.9994], ["Ga", 0.5075, 0.0102, 0.9974], ["Ga", 0.6647, 0.3352, 0.0013], ["Ga", 0.8283, 0.6646, 0.0016], ["Ga", 0.8345, 0.1658, 0.0019], ["N", 0.1678, 0.6694, 0.0138], ["N", 0.3341, 0.001, 0.0116], ["N", 0.1633, 0.1653, 0.0138], ["N", 0.3301, 0.502, 0.013], ["N", 0.4991, 0.8397, 0.0131], ["N", 0.4953, 0.3324, 0.0147], ["N", 0.6647, 0.6684, 0.0146], ["N", 0.8318, 0.9981, 0.0147], ["N", 0.6702, 0.172, 0.0146], ["N", 0.8354, 0.5018, 0.0139], ["N", 0.9967, 0.832, 0.0134], ["N", 0.0019, 0.3356, 0.0139], ["Ga", 0.1674, 0.6673, 0.0559], ["Ga", 0.334, 0.0003, 0.055], ["Ga", 0.1662, 0.1665, 0.0558], ["Ga", 0.3318, 0.5003, 0.0558], ["Ga", 0.4997, 0.8346, 0.0554], ["Ga", 0.4986, 0.3324, 0.0566], ["Ga", 0.6668, 0.6678, 0.0567], ["Ga", 0.8334, 0.9992, 0.0564], ["Ga", 0.6667, 0.1667, 0.0564], ["Ga", 0.8341, 0.5002, 0.0564], ["Ga", 1.0, 0.8337, 0.0559], ["Ga", 0.0007, 0.3338, 0.0561], ["N", 0.0, 0.5, 0.0702], ["N", 0.1667, 0.8333, 0.0702], ["N", 0.0, 0.0, 0.0702], ["N", 0.1667, 0.3333, 0.0702], ["N", 0.3333, 0.6667, 0.0702], ["N", 0.3333, 0.1667, 0.0702], ["N", 0.5, 0.5, 0.0702], ["N", 0.6667, 0.8333, 0.0702], ["N", 0.5, 0.0, 0.0702], ["N", 0.6667, 0.3333, 0.0702], ["N", 0.8333, 0.6667, 0.0702], ["N", 0.8333, 0.1667, 0.0702], ["Ga", 0.0, 0.5, 0.1126], ["Ga", 0.1667, 0.8333, 0.1126], ["Ga", 0.0, 0.0, 0.1126], ["Ga", 0.1667, 0.3333, 0.1126], ["Ga", 0.3333, 0.6667, 0.1126], ["Ga", 0.3333, 0.1667, 0.1126], ["Ga", 0.5, 0.5, 0.1126], ["Ga", 0.6667, 0.8333, 0.1126], ["Ga", 0.5, 0.0, 0.1126], ["Ga", 0.6667, 0.3333, 0.1126], ["Ga", 0.8333, 0.6667, 0.1126], ["Ga", 0.8333, 0.1667, 0.1126], ["N", 0.1667, 0.6667, 0.1265], ["N", 0.3333, 1.0, 0.1265], ["N", 0.1667, 0.1667, 0.1265], ["N", 0.3333, 0.5, 0.1265], ["N", 0.5, 0.8333, 0.1265], ["N", 0.5, 0.3333, 0.1265], ["N", 0.6667, 0.6667, 0.1265], ["N", 0.8333, 1.0, 0.1265], ["N", 0.6667, 0.1667, 0.1265], ["N", 0.8333, 0.5, 0.1265], ["N", 0.0, 0.8333, 0.1265], ["N", 1.0, 0.3333, 0.1265], ["Ga", 0.1667, 0.6667, 0.1689], ["Ga", 0.3333, 1.0, 0.1689], ["Ga", 0.1667, 0.1667, 0.1689], ["Ga", 0.3333, 0.5, 0.1689], ["Ga", 0.5, 0.8333, 0.1689], ["Ga", 0.5, 0.3333, 0.1689], ["Ga", 0.6667, 0.6667, 0.1689], ["Ga", 0.8333, 1.0, 0.1689], ["Ga", 0.6667, 0.1667, 0.1689], ["Ga", 0.8333, 0.5, 0.1689], ["Ga", 0.0, 0.8333, 0.1689], ["Ga", 1.0, 0.3333, 0.1689], ["N", 0.0, 0.5, 0.1828], ["N", 0.1667, 0.8333, 0.1828], ["N", 0.0, 0.0, 0.1828], ["N", 0.1667, 0.3333, 0.1828], ["N", 0.3333, 0.6667, 0.1828], ["N", 0.3333, 0.1667, 0.1828], ["N", 0.5, 0.5, 0.1828], ["N", 0.6667, 0.8333, 0.1828], ["N", 0.5, 0.0, 0.1828], ["N", 0.6667, 0.3333, 0.1828], ["N", 0.8333, 0.6667, 0.1828], ["N", 0.8333, 0.1667, 0.1828], ["Ga", 0.0, 0.5, 0.2252], ["Ga", 0.1667, 0.8333, 0.2252], ["Ga", 0.0, 0.0, 0.2252], ["Ga", 0.1667, 0.3333, 0.2252], ["Ga", 0.3333, 0.6667, 0.2252], ["Ga", 0.3333, 0.1667, 0.2252], ["Ga", 0.5, 0.5, 0.2252], ["Ga", 0.6667, 0.8333, 0.2252], ["Ga", 0.5, 0.0, 0.2252], ["Ga", 0.6667, 0.3333, 0.2252], ["Ga", 0.8333, 0.6667, 0.2252], ["Ga", 0.8333, 0.1667, 0.2252], ["N", 0.1667, 0.6667, 0.2391], ["N", 0.3333, 1.0, 0.2391], ["N", 0.1667, 0.1667, 0.2391], ["N", 0.3333, 0.5, 0.2391], ["N", 0.5, 0.8333, 0.2391], ["N", 0.5, 0.3333, 0.2391], ["N", 0.6667, 0.6667, 0.2391], ["N", 0.8333, 1.0, 0.2391], ["N", 0.6667, 0.1667, 0.2391], ["N", 0.8333, 0.5, 0.2391], ["N", 0.0, 0.8333, 0.2391], ["N", 1.0, 0.3333, 0.2391], ["H", 0.3333, 1.0, 0.2612], ["H", 0.1667, 0.1667, 0.2612], ["H", 0.3333, 0.5, 0.2612], ["H", 0.5, 0.8333, 0.2612], ["H", 0.6667, 0.6667, 0.2612], ["H", 0.6667, 0.1667, 0.2612], ["H", 0.8333, 0.5, 0.2612], ["H", 0.0, 0.8333, 0.2612], ["H", 1.0, 0.3333, 0.2612], ["O", 0.8854, 0.3732, 0.6997], ["O", 0.148, 0.3198, 0.7817], ["O", 0.4197, 0.2999, 0.8744], ["Zr", 0.3183, 0.3473, 0.673], ["O", 0.3351, 0.3102, 0.7488], ["N", 0.8454, 0.626, 0.8053], ["Zr", 0.6673, 0.5734, 0.6762], ["Zr", 0.7927, 0.9977, 0.9321], ["O", 0.7476, 0.7973, 0.8183], ["Zr", 0.1877, 0.6792, 0.6695], ["O", 0.2266, 0.1862, 0.7019], ["N", 0.9857, 0.9818, 0.9576], ["Zr", 0.9984, 0.3292, 0.936], ["Zr", 0.2308, 0.7918, 0.7377], ["N", 0.3369, 0.6786, 0.9564], ["O", 0.6781, 0.9137, 0.8533], ["O", 0.703, 0.8361, 0.6472], ["Zr", 0.9575, 0.8033, 0.9346], ["Zr", 0.6663, 0.694, 0.743], ["Zr", 0.7256, 0.7631, 0.8694], ["N", 0.1736, 0.8396, 0.6525], ["O", 0.8567, 0.0745, 0.8097], ["O", 0.8794, 0.4709, 0.7514], ["Si", 0.001, 0.9141, 0.7436], ["O", 0.4086, 0.5626, 0.799], ["Zr", 0.4095, 0.1725, 0.8424], ["O", 0.0943, 0.2666, 0.8446], ["N", 0.6569, 0.8371, 0.9586], ["O", 0.8581, 0.1582, 0.6486], ["O", 0.5597, 0.0711, 0.9593], ["O", 0.9566, 0.2803, 0.7485], ["Zr", 0.0919, 0.4332, 0.8601], ["O", 0.5979, 0.5234, 0.7667], ["Si", 0.7227, 0.9334, 0.8195], ["O", 0.5386, 0.0866, 0.8558], ["O", 0.0109, 0.6837, 0.9106], ["O", 0.1454, 0.5131, 0.818], ["O", 0.5044, 0.0183, 0.6474], ["O", 0.6765, 0.9905, 0.6985], ["O", 0.0262, 0.4944, 0.6488], ["O", 0.338, 0.7757, 0.7022], ["O", 0.5894, 0.5666, 0.8627], ["O", 0.8557, 0.1558, 0.9626], ["O", 0.0274, 0.5007, 0.9598], ["Zr", 0.147, 0.1308, 0.9344], ["Zr", 0.5003, 0.6777, 0.9383], ["Si", 0.876, 0.7896, 0.7997], ["O", 0.1747, 0.6165, 0.7663], ["O", 0.1888, 0.3992, 0.6987], ["O", 0.5484, 0.1976, 0.9099], ["Zr", 0.3259, 0.6788, 0.8031], ["O", 0.6689, 0.0248, 0.901], ["Si", 0.6257, 0.2143, 0.9407], ["O", 0.2519, 0.986, 0.8514], ["O", 0.1066, 0.9588, 0.9072], ["O", 0.3024, 0.1647, 0.9593], ["O", 0.8944, 0.7319, 0.8627], ["O", 0.9425, 0.1538, 0.7019], ["O", 0.6155, 0.4969, 0.914], ["O", 0.3064, 0.1708, 0.6502], ["Zr", 0.1183, 0.8242, 0.8753], ["Zr", 0.1292, 0.2564, 0.7357], ["O", 0.8916, 0.3505, 0.8632], ["O", 0.5633, 0.2686, 0.7574], ["Zr", 0.8717, 0.5436, 0.8433], ["O", 0.4906, 0.494, 0.6478], ["O", 0.2881, 0.8131, 0.8976], ["O", 0.3886, 0.8653, 0.7696], ["O", 0.7981, 0.6065, 0.6459], ["Si", 0.5545, 0.9133, 0.7674], ["O", 0.059, 0.0717, 0.7561], ["Zr", 0.0081, 0.3202, 0.6711], ["O", 0.15, 0.3102, 0.9584], ["Zr", 0.7023, 0.2119, 0.8829], ["O", 0.6006, 0.1802, 0.7051], ["N", 0.3206, 0.003, 0.7096], ["O", 0.1046, 0.8551, 0.7515], ["O", 0.2812, 0.2028, 0.8131], ["N", 0.8496, 0.8116, 0.7625], ["O", 0.582, 0.8927, 0.8012], ["Si", 0.5723, 0.4335, 0.8808], ["O", 0.5582, 0.7876, 0.7501], ["O", 0.7854, 0.5516, 0.7083], ["O", 0.0118, 0.9337, 0.8106], ["O", 0.5011, 0.396, 0.697], ["O", 0.3751, 0.7614, 0.8423], ["Zr", 0.7119, 0.4277, 0.7827], ["O", 0.5189, 0.5164, 0.9616], ["Zr", 0.7743, 0.1746, 0.7223], ["Zr", 0.4432, 0.22, 0.7236], ["O", 0.9887, 0.1646, 0.9132], ["O", 0.6918, 0.4005, 0.8687], ["O", 0.5237, 0.7393, 0.8963], ["O", 0.8102, 0.8346, 0.9088], ["O", 0.8524, 0.3936, 0.8067], ["Zr", 0.4867, 0.981, 0.6879], ["O", 0.1639, 0.328, 0.6449], ["O", 0.0629, 0.6364, 0.7101], ["O", 0.701, 0.7424, 0.6999], ["O", 0.069, 0.6335, 0.8553], ["N", 0.6439, 0.3499, 0.961], ["Zr", 0.1697, 0.9974, 0.6784], ["O", 0.1227, 0.7953, 0.9596], ["O", 0.6611, 0.0656, 0.7564], ["O", 0.7888, 0.2781, 0.925], ["O", 0.0006, 0.9931, 0.6517], ["O", 0.7919, 0.6339, 0.959], ["O", 0.9863, 0.9183, 0.7077], ["Si", 0.6449, 0.4912, 0.9485], ["Zr", 0.1721, 0.6715, 0.9325], ["Zr", 0.8261, 0.95, 0.6785], ["O", 0.1259, 0.4839, 0.905], ["Zr", 0.476, 0.8784, 0.8761], ["O", 0.547, 0.3417, 0.8126], ["Zr", 0.0702, 0.1445, 0.8094], ["Zr", 0.018, 0.4284, 0.7807], ["O", 0.3287, 0.6657, 0.6469], ["Zr", 0.4016, 0.3842, 0.7887], ["Si", 0.902, 0.5118, 0.7169]]}, "definitions": "The barrier for holes is the channel's valence edge less the insulator's, and that for electrons is the insulator's conduction edge less the channel's. By our own rule, the glass's valence edge passes over one filled level for every 20 anions, which in oxides usually puts it 0.2 to 0.7 eV under the highest, and with nitrogen can put it further. Its conduction edge passes over up to as many empty levels that are spread over fewer than ten atoms.", "notes_on_the_results": {"known_limit": "Against 12 measured cases on GaN and SiC, ten of this method's conduction edges were within about 0.8 eV, as often high as low. MgO's was about 3 eV too low, and that of an oxide of Al and Ti 1.5 eV too high. So a change in the barrier for electrons between insulators was no better than predicting none. "}, "run_times": ["r²SCAN and HSE06 on the channel's crystal (4 atoms): 11 s on 16 vCPUs (Intel Xeon).", "melt, quench and vibrations of the glass with PET-MAD, 6 runs (102 atoms): 1,343 to 1,429 s each on 4 vCPUs (AMD EPYC).", "r²SCAN relaxation of the glass in the DFT code, 6 runs (102 atoms): 193 to 798 s each on 16 vCPUs (AMD EPYC, Intel Xeon).", "levels of the glass in the DFT code, once with HSE06 and twice with dielectric-dependent PBE0, 6 runs (102 atoms): 221 to 523 s each on 16 vCPUs (AMD EPYC, Intel Xeon).", "melt and quench of the insulator on the channel with PET-MAD, 10 runs (287 atoms): 958 to 1,944 s each on 16 vCPUs (AMD EPYC).", "r²SCAN relaxation of the stack in the DFT code, 10 runs (377 atoms): 375 to 683 s each on 16 vCPUs (AMD EPYC)."]}